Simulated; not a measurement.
{"formula": "Ba8Ag2P", "space_group": "C2/m", "property": "orbital make-up of the electronic states", "method": {"name": "r²SCAN, with Löwdin's projections of the states", "program": "our DFT code", "known_error": "In our tests on 61 crystals, our DFT code and VASP agreed within 0.05 eV on a centre and 1 point on a share nine times in ten, but another choice of orbitals often changes a share by 10 to 60% of itself, and typically moves a centre by 0.1 eV, or by 0.3 for an early metal's d and 0.7 for a metal's p."}, "notes": ["Our DFT code projects the states on free atoms' orbitals, made orthogonal by Löwdin's method, and our own script averages over energy, so counts and shares are approximate.", "A shell's centre is the mean energy of the middle 80% of its filled states, over all its element's atoms, and its marks are the means around their 10% and 90% points. Its count includes its share of the bonds, so a formally empty shell has one too.", "Energies are from the Fermi level, and states are counted down to −12 eV, or −17 for Ba 5p and P 3p. A shell may have gaps between its marks, so its centre is a mean and needn't be a level. Weight in a distant band can pull a mark far out, and the centre too.", "Densities of states are of both spins, and are converged to about 5%, except beside narrow peaks and in dips. Those at the Fermi level are averaged over about 0.1 eV, so beside a steep edge they take in its tail.", "The rest of the states lies in shells that aren't named, such as most elements' outer s, or in no orbital, as between the atoms. Most metals' empty p shells aren't projected on, so their neighbours' counts and shares take in part of that weight.", "The empty d shell of Ba is projected on for the shares, and not for the counts.", "The d shell of Ba is wide enough to take in part of the neighbours' states, so its weight at the Fermi level can be too high.", "These states are calculated without spin–orbit coupling, which would split Ba 5p.", "The remaining notes are on the crystal's structure and ground state.", "r²SCAN can give a metal moments that are too large, or that the real one lacks, and can choose the wrong order."], "values": {"filled_shells": {"Ba 5p": {"electrons_per_atom": 6.0, "centre_eV": -14.61, "lower_mark_eV": -14.9, "upper_mark_eV": -14.3}, "Ag 4d": {"electrons_per_atom": 9.9, "centre_eV": -4.91, "lower_mark_eV": -5.0, "upper_mark_eV": -4.8}, "P 3p": {"electrons_per_atom": 5.0, "centre_eV": -1.99, "lower_mark_eV": -2.6, "upper_mark_eV": -1.2}}, "states_at_the_fermi_level_per_eV_per_atom": 0.7, "mean_states_per_eV_per_atom_in_ranges_from_the_fermi_level": {"−1.5 to 0 eV": 0.66, "−0.3 to 0 eV": 0.72, "0 to 0.3 eV": 0.9, "0 to 1.5 eV": 1.4}, "shares_at_the_fermi_level_percent": {"Ba 5d": 76, "P 3p": 2, "the rest": 22}, "states_at_the_fermi_level_per_eV_per_atom_of_its_element": {"Ba 5d": 0.73, "Ag 4d": 0.012, "P 3p": 0.15}}, "structure": {"cell": {"a": 21.832, "b": 4.458, "c": 11.767, "beta": 93.14}, "sites": [["Ba", "4i", 0.0976, 0, 0.5437], ["Ba", "4i", 0.1448, 0, 0.9681], ["Ba", "4i", 0.2709, 0, 0.6923], ["Ba", "4i", 0.4842, 0, 0.8115], ["Ag", "4i", 0.3468, 0, 0.2553], ["P", "2a", 0, 0, 0]], "relaxed_in": "r²SCAN", "starting_structure": "a calculated one from the Alexandria database"}, "ground_state": {"method": "r²SCAN", "program": "our DFT code", "energy_above_hull_meV_per_atom": 26, "magnetic_order": "antiferromagnetic"}, "notes_on_the_results": {"notes": ["Within 1.5 eV of the Fermi level the density of states, per eV and atom and averaged over about 0.1 eV, is highest (1.82) at the upper end of that range. Within 1.5 eV of the Fermi level it is lowest (0.31) at the lower end of that range."]}, "run_times": {"this_property": ["Our DFT code, r²SCAN single point with density of states, 2 runs (11 atoms, 192 k-points, 1,350-point k-mesh for the density of states, spin-polarised): 30 to 33 min each on 16 vCPUs (AMD EPYC).", "Of these, the runs added for the analysis of the shells (methods run: r²SCAN) used 8.0 vCPU-hours.", "Of these, the runs added for the analysis of the Fermi level (methods run: r²SCAN) used 8.9 vCPU-hours.", "A calculation may also rest on runs that weren't added for it."]}}